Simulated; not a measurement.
{"what": "Modifying a surface, as before an etch: added HCl, on bare 4H-SiC(11-20)", "coverage": "8 HCl molecules in the cell, which is 7.5 per nm², or 4 for each (1×1) cell of the unreconstructed face", "series": "The coverage changes, through 1, 4, 8, 12 and 16 in the cell.", "method": "Plane-wave PAW DFT in our DFT code, with a smooth cutoff centred on 570 eV, a Γ-centred 3×3 mesh, a dipole correction, and Gaussian smearing of 0.02 eV, extrapolated to zero. Slabs and gases were relaxed in r²SCAN+rVV10. RPBE, rev-vdW-DF2 and HSE06 are single points on the r²SCAN+rVV10 structures and lattice, and of those only rev-vdW-DF2 has dispersion. The cell keeps the untreated lattice, so a modified layer can be strained. Energies have no zero-point, thermal or spin–orbit terms, and none is a barrier. Each slab's energy had a search for lower electronic states, spin-polarised ones included (a lighter one in HSE06). Each gas is the lowest of a few shapes, in each functional's own lowest spin, which needn't be the measured ground state.", "starting_surface": "C₅₆Si₅₆, over 107.2 Å². The slab was cut from the bulk crystal, with 7 atomic layers and a bare, relaxed back. The lowest 3 are held. The best arrangements from annealing with the learned potential PET-MAD-S were at most 0.01 eV lower in DFT.", "search": "Basin hopping with short anneals, on the learned potentials PET-MAD-XS and PET-MAD-S (1.6), which have no spin, tried 20,415 structures, with the added atoms on the surface, in its bonds and beneath it. The lowest structures at a neighbouring coverage (after a further search) and with other added elements were also tried here, first on a learned potential. The surface's own atoms could move, but none was added or lost. A structure didn't count if a molecule had come off (but for a hydride that hydrogen bonds hold), if two like added atoms had bonded, if one lay among the held atoms, or if it stood over 6 Å above the starting top. DFT calculated 16 of them and relaxed 2, with PET-MAD-S choosing the optimiser's steps. The lowest in this cell needn't be the real surface's form, nor one that it can reach.", "known_errors": "This kind's check against measurements passed for structures, and missed for energies and levels. In r²SCAN+rVV10, 25 bond lengths of adatoms on metals, Si and Ge were off by a mean 1.3% (0.03 Å), and the commonest site was right in all 30 layers, though for I on Ni(100) the lowest structure was a rebuilt one, and not the measured overlayer. It overbound H, O, Cl and I on metals by a mean 12% of the bond to the free atom (0.41 eV in 14 cases, against a mark of 8%), and by 28% in the four with a halogen. On those 14, rev-vdW-DF2 erred by 12% and RPBE by 5%. They take the lowest calculated coverage, which can be below the measured one. In r²SCAN+rVV10, eight changes of a work function, ionisation energy or electron affinity were off by a mean 38% (0.51 eV, against a mark of 25%), and 11 of 12 measured signs were right. The largest error was 87% (2.6 eV), for O on diamond, where the search found a rebuilt layer that the real surface needn't have. No binding energy was checked on a semiconductor. Against nine measured enthalpies of reactions among main-group gases, the bare electronic energies were off by a mean 2% (0.16 eV) in r²SCAN+rVV10, 8% in RPBE, 5% in rev-vdW-DF2 and 2% in HSE06. Against four of tungsten's fluorides, which also lack spin–orbit coupling, r²SCAN+rVV10 overbound by a mean 7% (0.9 eV). Removal energies haven't been checked against measurements, and aren't etch rates. They can jump by several eV between coverages, with how well the hole heals. Of about 1,600 whose remaining atoms another calculation also reached, a fifth were over 10% lower with the rest in its lowest known form. RPBE's removal energies can be far below the others'. In one test each on Si, TiN and HfO₂, relaxing the slabs in RPBE at its own volume raised them by 1, 5 and 19% (up to 0.65 eV), which closed under a fifth of that difference. A second search, twice as hard and from another seed, ended over 0.05 eV a cell above or below the first in 3 of 78 plain overlayers, and in 33 of 76 rebuilt layers. Those 33 differed by a median 3% of the mean reaction energy (0.04 eV), and four by over 10%. On the same structures and one k-point, VASP differed from our DFT code by a mean 0.7% in both 173 reaction energies (0.01 eV) and 100 removal energies (0.03 eV).", "lowest_structure_in_r²SCAN+rVV10": "The added atoms lie on the surface, and break none of its back bonds. Still whole: 0 of the 8 HCl.", "reaction_energies_eV (negative is downhill)": [{"reaction": "HCl(g) → HCl(surface, split or whole)", "mean_from_the_starting_surface": {"r²SCAN+rVV10": -3.49, "RPBE": -2.67, "rev-vdW-DF2": -3.26, "HSE06": -3.21}, "methods_on_its_sign": "they agree", "mean_from_4_to_8_in_the_cell": {"r²SCAN+rVV10": -3.39, "RPBE": -2.46, "rev-vdW-DF2": -3.14, "HSE06": -3.08}}], "taking_off_an_atom": {"about": "The energy to take one atom of the surface into the gas, alone or with ligands from within 5 Å. PET-MAD-S ranked up to 12 unlike atoms that have enough within that reach, mostly with only their own and the nearest others, and DFT relaxed what the easiest of those left behind. That had no further search, so each value is an upper bound on its reaction's energy in this cell. A lone atom was taken from a modified site. Bonds and moves are net changes, since a like atom can drop into the hole. Only these products were tried.", "from_this_surface": [{"leaves_as": "SiCl(g)", "its_unpaired_electrons_in_r²SCAN+rVV10": 1, "energy_eV": {"r²SCAN+rVV10": 8.71, "RPBE": 6.77, "rev-vdW-DF2": 8.09, "HSE06": 8.21}, "methods_on_the_sign": "they agree", "bonds_cut": {"C–Si": 3}, "net_bonds_gained_by_the_rest": {"C–C": 1}, "its_ligands": "It had 1 of its 1 ligand already.", "atoms_tried": 3, "largest_move_of_the_rest_Å": 1.52}, {"leaves_as": "SiCl₄(g)", "its_unpaired_electrons_in_r²SCAN+rVV10": 0, "energy_eV": {"r²SCAN+rVV10": 9.48, "RPBE": 6.65, "rev-vdW-DF2": 8.99, "HSE06": 8.66}, "methods_on_the_sign": "they agree", "bonds_cut": {"C–Si": 3, "Si–Cl": 3}, "its_ligands": "It had 1 of its 4 ligands, and took 3 from other atoms.", "atoms_tried": 4, "largest_move_of_the_rest_Å": 1.12}, {"leaves_as": "CCl₄(g)", "its_unpaired_electrons_in_r²SCAN+rVV10": 0, "energy_eV": {"r²SCAN+rVV10": 14.26, "RPBE": 11.2, "rev-vdW-DF2": 13.07, "HSE06": 13.22}, "methods_on_the_sign": "they agree", "bonds_cut": {"C–Si": 3, "C–H": 1, "Si–Cl": 4}, "net_bonds_gained_by_the_rest": {"Si–H": 1}, "its_ligands": "It had none of its 4 ligands, and took 4 from other atoms.", "atoms_tried": 2, "largest_move_of_the_rest_Å": 1.3}], "from_the_starting_surface": [{"leaves_as": "Si(g)", "its_unpaired_electrons_in_r²SCAN+rVV10": 2, "energy_eV": {"r²SCAN+rVV10": 7.31, "RPBE": 6.17, "rev-vdW-DF2": 6.78, "HSE06": 7.17}, "methods_on_the_sign": "they agree", "bonds_cut": {"C–Si": 3}, "net_bonds_gained_by_the_rest": {"C–C": 2, "C–Si": -2}, "atoms_tried": 3, "largest_move_of_the_rest_Å": 2.42, "with_the_rest_in_its_lowest_known_form": {"about": "Another calculation reached a lower structure of the remaining atoms, by taking SiS off the surface with added S (1 in the cell). Getting there from this one may take several hops, which weren't calculated.", "energy_eV": {"r²SCAN+rVV10": 7.08, "RPBE": 5.91, "rev-vdW-DF2": 6.54, "HSE06": 6.98}}}]}, "the_modified_layer": {"about": "All in r²SCAN+rVV10, as means over each group. For the surface's own atoms, two numbers are the values before and after the modification. Bonds are judged by distance. A back bond joins two of the starting surface's atoms, other than H and terminal groups, and counts as broken once it's 25% longer or another atom has gone into it. ICOHP (more negative for a stronger covalent bond, and not a bond energy) and the bond order ICOBI come from our DFT code's own, still provisional projection, and compare only between bonds of the same elements. Bader's charges are left out where their basins are in doubt. Löwdin's depend on the projection, and show only trends.", "added_atoms": [{"atoms": "8 Cl, bonded to 1 Si", "height_over_those_Å": 1.87, "Bader_charge_e": -0.78, "Löwdin_charge_e": -0.23, "Cl–Si": {"length_Å": 2.07, "ICOHP_eV": -7.39, "ICOBI": 0.86}}, {"atoms": "8 H, bonded to 1 C", "height_over_those_Å": 0.91, "Bader_charge_e": 0.09, "Löwdin_charge_e": 0.23, "H–C": {"length_Å": 1.094, "ICOHP_eV": -8.05, "ICOBI": 0.86}}], "lowest_and_highest_added_atom_over_the_starting_top_Å": [0.8, 1.84], "mean_distance_to_the_nearest_like_added_atom_Å": {"Cl": 3.25, "H": 3.07}, "the_surface's_atoms": [{"atoms": "8 C, bonded to 1 H of the added atoms", "rise_Å": -0.06, "Bader_charge_e": [-2.76, -2.27], "change_of_Löwdin_charge_e": 0.05, "back_bonds_an_atom": {"before": 3.0, "kept": 3.0}, "kept_back_bonds": {"to": "Si", "length_Å": [1.793, 1.848], "ICOHP_eV": [-8.61, -7.41], "ICOBI": [1.032, 0.839]}}, {"atoms": "8 Si, bonded to 1 Cl of the added atoms", "rise_Å": 0.2, "Bader_charge_e": [2.75, 2.94], "change_of_Löwdin_charge_e": -0.02, "back_bonds_an_atom": {"before": 3.0, "kept": 3.0}, "kept_back_bonds": {"to": "C", "length_Å": [1.792, 1.856], "ICOHP_eV": [-8.54, -7.25], "ICOBI": [1.036, 0.834]}}], "broken_back_bonds_in_the_cell": 0}, "levels_eV": {"about": "The edges are the highest filled and lowest empty levels on the mesh, from the vacuum over the top face. The whole slab's are often states of its untreated back, so the upper half's take only levels with a third or more of their weight above about the starting slab's middle, and can jump by 1 eV or more as a level crosses that share. They are a thin slab's, which may be surface states, and aren't the bulk's ionisation energy or electron affinity.", "edges": {"r²SCAN+rVV10": {"before": {"whole_slab": [-5.64, -4.63], "upper_half": [-5.64, -4.63]}, "after": {"whole_slab": [-6.21, -4.89], "upper_half": [-6.8, -3.43]}}, "HSE06": {"before": {"whole_slab": [-5.95, -4.39], "upper_half": [-5.95, -4.39]}, "after": {"whole_slab": [-6.63, -4.75], "upper_half": [-7.26, -3.28]}}}, "rise_of_the_vacuum_level_over_the_held_atoms'_potential": {"r²SCAN+rVV10": 0.42, "RPBE": 0.44, "rev-vdW-DF2": 0.36, "HSE06": 0.52}}, "other_structures": {"others_that_r²SCAN+rVV10_relaxed_to_within_0.01_to_0.2_eV_a_cell": 0, "some_with_other_sites_or_bonds (which needn't be the next lowest)": [{"r²SCAN+rVV10_energy_above_this_one_eV_a_cell": 1.79, "added_atoms": "8 Cl bonded to 1 Si; 7 H bonded to 1 C; 1 H bonded to 1 C, with at least one of those over 0.6 Å above it. Broken bonds of the surface's own: 0."}]}, "structure": {"about": "Relaxed in r²SCAN+rVV10, in Cartesian Å, and without its 64 deepest atoms.", "cell": [[10.652, 0.0, 0.0], [0.0, 10.068, 0.0], [0.0, 0.0, 29.0]], "added": ["Cl 0.58 0.52 13.13", "Cl 10.08 5.56 13.13", "Cl 4.75 5.56 13.13", "Cl 5.90 0.52 13.13", "Cl 8.11 2.97 13.08", "Cl 2.78 2.97 13.08", "Cl 2.55 8.01 13.08", "Cl 7.88 8.01 13.08", "H 10.18 7.85 12.09", "H 4.86 7.85 12.09", "H 0.47 2.82 12.09", "H 5.80 2.82 12.09", "H 3.07 0.28 12.09", "H 7.59 5.31 12.09", "H 2.26 5.31 12.09", "H 8.39 0.28 12.09"], "others": ["Si 10.60 10.04 11.24", "Si 0.05 5.00 11.24", "Si 5.38 5.00 11.24", "Si 5.28 10.04 11.24", "Si 8.91 2.48 11.23", "Si 3.58 2.48 11.23", "Si 7.08 7.51 11.23", "Si 1.75 7.51 11.23", "C 10.62 3.17 11.19", "C 5.29 3.17 11.19", "C 5.36 8.20 11.19", "C 0.04 8.20 11.19", "C 7.10 5.66 11.18", "C 1.77 5.66 11.18", "C 8.89 0.63 11.18", "C 3.56 0.63 11.18", "C 0.88 0.62 9.74", "C 4.45 5.65 9.74", "C 9.77 5.65 9.74", "C 6.21 0.62 9.74", "C 2.67 8.17 9.73", "C 7.99 8.17 9.73", "C 2.66 3.14 9.73", "C 7.99 3.14 9.73", "Si 0.89 2.51 9.71", "Si 6.22 2.51 9.71", "Si 4.44 7.54 9.71", "Si 9.76 7.54 9.71", "Si 2.65 10.05 9.71", "Si 2.68 5.02 9.71", "Si 8.01 5.02 9.71", "Si 7.97 10.05 9.71", "Si 0.01 5.02 8.19", "Si 10.64 10.06 8.19", "Si 5.32 10.06 8.19", "Si 5.34 5.02 8.19", "Si 1.78 7.54 8.19", "Si 7.10 7.54 8.19", "Si 3.56 2.50 8.19", "Si 8.88 2.50 8.19", "C 7.11 5.65 8.18", "C 1.79 5.65 8.18", "C 3.54 0.61 8.18", "C 8.87 0.61 8.18", "C 0.00 8.17 8.17", "C 5.33 8.17 8.17", "C 0.00 3.14 8.17", "C 5.33 3.14 8.17"]}, "second_code": {"method": "r²SCAN+rVV10 single points on the same structures, in our DFT code and in VASP (600 eV), in eV. Both use one k-point, so they compare the codes and aren't converged values.", "HCl(g) → HCl(surface, split or whole)": {"our DFT code": -3.49, "VASP": -3.5}, "taking off SiCl₄(g)": {"our DFT code": 9.49, "VASP": 9.54}}, "run_times": ["r²SCAN+rVV10 relaxation of the starting surface in our DFT code, with other functionals' single points (112 atoms): 855 s on 16 vCPUs (Intel Xeon).", "r²SCAN+rVV10 relaxations of a gas in our DFT code, with other functionals' single points, 5 runs (1 to 5 atoms): 71 to 470 s each on 8 vCPUs (AMD EPYC).", "relaxations with the treatment undone, on the learned potential PET-MAD-S (1.6): 21 s on 16 vCPUs (AMD EPYC 9755).", "r²SCAN+rVV10 relaxations of the surfaces that products leave behind, in our DFT code, with other functionals' single points, 2 runs (111 to 123 atoms): 4,092 to 9,841 s each on 16 vCPUs (Intel Xeon).", "HSE06 single points in our DFT code, from r²SCAN+rVV10's states, 2 runs (112 to 128 atoms): 55 to 110 s each on one H100.", "basin hopping on the learned potentials PET-MAD-XS and PET-MAD-S (1.6), 3 runs (128 atoms): 3,303 to 4,536 s each on 16 vCPUs (AMD EPYC, Intel Xeon).", "r²SCAN+rVV10 relaxations of a coverage's candidates in our DFT code, with other functionals' single points (128 atoms): 2,087 s on 16 vCPUs (Intel Xeon).", "relaxations with a learned potential, and not DFT, 2 runs (128 atoms): 1 s each on one shared H100.", "a look for atoms to remove, on the learned potential PET-MAD-S (1.6): 31 s on 16 vCPUs (Intel Xeon).", "single point with r²SCAN+rVV10 in our DFT code, 3 runs (112 to 128 atoms): 40 to 108 s each on 16 vCPUs (AMD EPYC)."]}